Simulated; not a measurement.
{"material": "amorphous SiO₂/largely crystalline HfO₂ with an oxide layer of Th, at 3.6×10¹⁴ cations/cm²", "family": "thinner and thicker dipole layers between amorphous silica and largely crystalline hafnia", "design": {"dopant": "Th", "codopant": null, "share": 50, "cations": 4}, "added_cations_1e14_per_cm2": {"Th": 3.63}, "method": "Learned potentials made this structure. NEP89 quenched the two films, and PET-MAD relaxed them, and then, with every mass set to 25 u, melted the middle of the stack at 5000 K, held it at 3200 K for 4.5 ps, cooled it to 1400 K in 9 ps and then to 100 K, and relaxed it. r²SCAN at 500 eV (PAW, Γ point, dipole correction) then relaxed it for up to 12 steps, towards 0.12 eV/Å. Atoms tagged 0 stayed where the potentials put them, and those tagged 2 moved as one body. The undoped stacks' and crystalline oxides' values were calculated beforehand in the DFT code, with the same PAW files. A threshold shift is the vacuum step of a blank, which is the same stack with a layer of HfO₂, less this stack's. The blank's layer has as many cations as this one. What HSE06 adds to the blank is taken from a blank with eight. No cell was tested for whether bonds still join the silica to the hafnia.", "check_against_measurements": "At this dose the method failed its check. With La, Al and Y, mean shifts from the blank were 0.165 V off, where predicting no shift gives 0.166, though the three came out in the measured order. From the stack with no layer, which wasn't the check's zero, they were 0.05 V off. The measured values were interpolated or scaled from other doses, and the other elements and quantities are unchecked at this one. No measured shift was compared for Th.", "limits": "There is no silicon channel, gate metal or fixed charge, and the layer was put at the interface by hand. The potentials have no explicit long-range electrostatics. PET-MAD's energies favour large dipoles more than r²SCAN's do, so it probably exaggerates differences between layers. The slab's free faces can set its gap. The melt's height is fixed by an assumed volume for each oxide, which the added thickness mostly repeats.", "note": "This is one small glass. Its step scatters from glass to glass by 0.6 to 1.2 V, depending on the layer, so only the mean of many is a prediction. A state's shares are as the DFT code divides it among the atoms, and another division would give other shares.", "zero_of_the_shifts": "The blank only adds HfO₂ to HfO₂, which should shift nothing, yet its vacuum step lies 0.21 ± 0.05 V from that of the stack with no layer, for an unknown cause. So the zero of these shifts is unsure by about that much, and those from the blank were mostly more negative than the measured ones.", "threshold_shift_of_all_cells_V": {"mean": -0.391, "standard_error": 0.071, "cells": 128, "mean_from_the_stack_with_no_layer": -0.178}, "r2SCAN": {"vacuum_step_hafnia_less_silica_eV": 0.963, "slab_gap_eV": 2.79, "highest_filled_state_shares": {"O": 0.96, "Si": 0.0, "Hf": 0.04, "Th": 0.0}, "lowest_empty_state_shares": {"O": 0.52, "Si": 0.09, "Hf": 0.01, "Th": 0.38}, "threshold_shift_V": -2.306, "largest_force_left_eV_per_angstrom": 1.027, "dopants": {"Th": {"effective_coordination_number": 4.73, "oxygen_bond_angstrom": 2.27, "share_of_its_oxygens_on_Si": 0.65, "share_of_its_oxygens_on_Hf": 0.47}}, "Si_O_Si_bridges": 38, "oxygens_on_one_Si": 20, "O_O_bonds": 0}, "structure_from_the_learned_potentials": {"cell_angstrom": [10.5, 10.5, 28.0], "elements": "O O O O O Si Si O Si Si Si O Si Si O O O Si O Si Si O O Si Si Si O O O O O Si O O O O O O O O Si O O O Si O O O O O O O O Si O O O Si Si O Si Si Si O Si O Si O O O O O Hf O O O Hf O Hf O O O O O O O Hf O O O Hf Hf O O O O Hf O O O O O O Hf Hf O Hf O Hf O O Hf O O Hf Hf O O Hf O Hf O Hf O Hf O Hf O O Hf O Hf O O Hf O O O O O O O Hf Hf O Th O O Th O O Th Th O O O", "tags": "101011000000111100101101001100010011001110100001010111001011010010110110211222221212112212212221212111111112222111222112211211122212121221211211111111111111", "positions_angstrom": [[7.853, 6.503, 16.3], [6.463, 9.793, 5.216], [8.862, 4.883, 14.275], [7.145, 3.904, 5.597], [6.757, 4.808, 12.41], [9.266, 0.756, 8.943], [5.062, 9.721, 6.054], [4.737, 3.018, 6.14], [2.286, 0.317, 6.134], [1.471, 7.931, 7.403], [6.609, 5.971, 8.489], [3.157, 4.156, 7.87], [8.464, 6.35, 14.792], [1.613, 5.234, 11.95], [1.448, 8.305, 9.038], [1.566, 1.043, 12.644], [5.326, 6.929, 8.115], [5.747, 4.28, 6.332], [1.618, 9.164, 11.36], [3.699, 2.698, 7.33], [1.094, 10.004, 12.698], [2.499, 2.689, 9.97], [3.79, 0.089, 5.498], [1.308, 6.803, 17.358], [8.681, 3.822, 6.165], [6.807, 9.943, 8.483], [9.588, 9.882, 9.694], [3.847, 8.222, 10.07], [4.597, 8.189, 5.944], [6.177, 4.528, 7.883], [0.676, 4.201, 8.509], [3.764, 1.635, 9.953], [8.748, 3.639, 7.785], [8.982, 10.395, 5.277], [2.517, 5.904, 13.103], [6.645, 5.693, 10.026], [1.889, 9.407, 6.845], [8.011, 6.479, 7.769], [9.74, 2.12, 9.669], [7.582, 0.832, 8.916], [2.157, 4.09, 9.207], [4.516, 2.015, 8.549], [1.11, 3.726, 12.359], [9.978, 0.842, 7.493], [9.97, 1.032, 5.877], [5.452, 10.163, 7.593], [8.366, 7.775, 5.454], [3.026, 0.171, 9.759], [2.732, 6.909, 7.15], [7.63, 2.333, 12.096], [0.962, 0.732, 5.27], [9.891, 0.808, 16.866], [4.954, 1.879, 11.016], [2.543, 9.152, 10.008], [9.45, 2.54, 5.518], [2.49, 1.681, 7.007], [5.555, 7.231, 11.792], [7.912, 9.303, 5.795], [5.236, 8.52, 10.878], [6.437, 9.033, 9.805], [9.066, 6.73, 6.509], [6.841, 6.457, 12.396], [4.341, 6.862, 6.805], [4.889, 5.607, 5.9], [1.505, 2.522, 13.42], [9.337, 5.275, 5.827], [9.748, 3.658, 9.08], [4.97, 9.724, 11.892], [0.046, 7.358, 6.839], [2.202, 5.203, 10.4], [9.008, 4.493, 10.207], [7.828, 9.237, 7.429], [9.753, 9.421, 21.244], [9.418, 9.364, 19.164], [4.444, 5.885, 18.879], [0.366, 0.671, 20.964], [7.085, 7.67, 22.335], [5.933, 2.42, 22.774], [4.494, 2.419, 21.254], [3.125, 9.412, 22.717], [4.429, 9.592, 19.188], [0.681, 5.921, 22.78], [6.566, 7.43, 18.114], [5.934, 5.924, 22.774], [6.264, 4.183, 15.452], [6.872, 1.031, 18.156], [7.086, 4.171, 22.34], [3.124, 5.915, 22.728], [5.155, 9.488, 16.877], [0.367, 4.169, 20.968], [9.751, 2.421, 21.247], [8.64, 7.67, 18.385], [3.088, 0.669, 20.769], [5.614, 4.169, 20.958], [3.125, 2.411, 22.733], [9.656, 7.437, 14.458], [9.752, 5.921, 21.243], [7.092, 9.518, 14.406], [0.682, 2.418, 22.784], [5.616, 2.376, 13.83], [4.414, 1.472, 16.374], [2.895, 2.914, 14.089], [4.915, 7.02, 16.229], [0.292, 2.58, 16.59], [4.306, 7.895, 18.169], [8.161, 9.256, 16.853], [1.188, 7.097, 14.09], [5.615, 7.667, 20.949], [4.496, 5.917, 21.254], [3.091, 7.657, 20.768], [8.372, 2.424, 22.712], [6.442, 8.34, 16.035], [1.532, 6.327, 15.78], [10.358, 7.509, 17.348], [1.834, 7.666, 22.353], [1.832, 4.166, 22.36], [8.341, 4.171, 20.755], [8.124, 1.537, 14.518], [3.05, 4.153, 18.596], [8.341, 0.675, 20.755], [7.082, 0.671, 22.338], [2.453, 7.916, 17.63], [8.686, 0.59, 18.562], [8.373, 9.421, 22.705], [8.692, 4.151, 18.638], [4.11, 4.368, 16.848], [4.948, 0.788, 18.164], [3.089, 4.158, 20.776], [0.683, 9.418, 22.781], [4.498, 9.417, 21.246], [0.427, 2.278, 14.604], [1.834, 0.667, 22.356], [9.576, 2.35, 19.064], [0.369, 7.671, 20.959], [5.856, 5.436, 17.146], [5.934, 9.421, 22.767], [8.373, 5.924, 22.707], [0.415, 6.401, 12.018], [8.344, 7.668, 20.752], [4.301, 2.479, 19.095], [7.068, 6.83, 13.987], [5.612, 0.671, 20.952], [4.408, 3.053, 15.345], [7.499, 3.434, 14.039], [9.979, 9.728, 12.589], [9.808, 8.033, 10.858], [9.482, 3.945, 16.825], [6.839, 4.2, 18.286], [6.906, 3.51, 10.47], [8.113, 7.188, 11.682], [1.528, 9.103, 13.985], [9.184, 10.128, 15.04], [6.309, 0.606, 12.911], [1.9, 2.847, 17.583], [9.329, 5.934, 19.139], [1.583, 5.516, 18.298]]}, "structure_after_r2SCAN": {"cell_angstrom": [10.5, 10.5, 28.0], "elements": "O O O O O Si Si O Si Si Si O Si Si O O O Si O Si Si O O Si Si Si O O O O O Si O O O O O O O O Si O O O Si O O O O O O O O Si O O O Si Si O Si Si Si O Si O Si O O O O O Hf O O O Hf O Hf O O O O O O O Hf O O O Hf Hf O O O O Hf O O O O O O Hf Hf O Hf O Hf O O Hf O O Hf Hf O O Hf O Hf O Hf O Hf O Hf O O Hf O Hf O O Hf O O O O O O O Hf Hf O Th O O Th O O Th Th O O O", "tags": "101011000000111100101101001100010011001110100001010111001011010010110110211222221212112212212221212111111112222111222112211211122212121221211211111111111111", "positions_angstrom": [[8.303, 6.803, 16.114], [6.463, 9.793, 5.216], [9.009, 4.943, 14.216], [7.145, 3.904, 5.597], [6.888, 5.008, 12.363], [9.294, 0.74, 8.957], [5.062, 9.721, 6.054], [4.737, 3.018, 6.14], [2.286, 0.317, 6.134], [1.471, 7.931, 7.403], [6.609, 5.971, 8.489], [3.157, 4.156, 7.87], [8.85, 6.49, 14.617], [1.89, 5.316, 11.856], [1.539, 8.316, 9.059], [2.192, 1.211, 12.802], [5.326, 6.929, 8.115], [5.747, 4.28, 6.332], [1.824, 9.373, 11.375], [3.699, 2.698, 7.33], [1.608, 10.186, 12.804], [2.387, 2.621, 9.876], [3.79, 0.089, 5.498], [1.838, 7.19, 17.288], [8.681, 3.822, 6.165], [6.807, 9.943, 8.483], [9.64, 9.896, 9.75], [3.951, 8.282, 10.208], [4.597, 8.189, 5.944], [6.177, 4.528, 7.883], [0.676, 4.201, 8.509], [3.709, 1.651, 9.924], [8.748, 3.639, 7.785], [8.982, 10.395, 5.277], [2.846, 5.901, 13.015], [6.571, 5.686, 10.025], [1.889, 9.407, 6.845], [8.011, 6.479, 7.769], [9.834, 2.084, 9.658], [7.618, 0.83, 8.882], [2.16, 4.068, 9.173], [4.516, 2.015, 8.549], [1.346, 3.816, 12.293], [9.978, 0.842, 7.493], [9.97, 1.032, 5.877], [5.452, 10.163, 7.593], [8.366, 7.775, 5.454], [3.086, 0.164, 9.582], [2.732, 6.909, 7.15], [7.338, 2.267, 12.218], [0.962, 0.732, 5.27], [10.32, 1.382, 16.724], [4.766, 2.003, 11.068], [2.648, 9.169, 9.978], [9.45, 2.54, 5.518], [2.49, 1.681, 7.007], [5.735, 7.438, 11.872], [7.912, 9.303, 5.795], [5.325, 8.727, 11.001], [6.44, 9.132, 9.836], [9.066, 6.73, 6.509], [7.071, 6.629, 12.258], [4.341, 6.862, 6.805], [4.889, 5.607, 5.9], [1.578, 2.67, 13.412], [9.337, 5.275, 5.827], [9.735, 3.625, 9.092], [5.051, 9.937, 12.001], [0.046, 7.358, 6.839], [2.439, 5.176, 10.317], [8.918, 4.342, 10.241], [7.828, 9.237, 7.429], [10.356, 9.918, 21.118], [9.986, 9.877, 18.99], [5.026, 6.342, 18.842], [0.968, 1.168, 20.839], [7.687, 8.168, 22.21], [6.536, 2.918, 22.649], [5.096, 2.916, 21.129], [3.728, 9.91, 22.591], [5.042, 10.082, 19.031], [1.284, 6.419, 22.655], [7.117, 7.87, 17.979], [6.536, 6.422, 22.649], [6.363, 4.606, 15.426], [7.434, 1.396, 17.963], [7.688, 4.669, 22.215], [3.726, 6.413, 22.603], [5.643, 9.9, 16.652], [0.969, 4.667, 20.842], [10.353, 2.919, 21.121], [9.201, 8.179, 18.236], [3.69, 1.167, 20.644], [6.216, 4.666, 20.833], [3.727, 2.909, 22.608], [10.147, 7.374, 14.12], [10.354, 6.419, 21.118], [7.314, 9.903, 14.205], [1.284, 2.916, 22.658], [5.321, 3.053, 13.71], [4.871, 1.879, 16.098], [2.553, 3.284, 14.554], [5.418, 7.387, 16.172], [0.937, 3.004, 16.304], [4.842, 8.342, 18.084], [8.69, 9.57, 16.58], [1.673, 7.213, 14.057], [6.217, 8.165, 20.823], [5.099, 6.414, 21.128], [3.694, 8.154, 20.643], [8.975, 2.922, 22.587], [6.94, 8.661, 15.874], [2.108, 6.57, 15.754], [10.899, 7.899, 17.178], [2.436, 8.164, 22.228], [2.434, 4.663, 22.234], [8.944, 4.668, 20.63], [7.752, 1.98, 14.742], [3.515, 4.568, 18.565], [8.944, 1.172, 20.63], [7.684, 1.169, 22.212], [2.985, 8.308, 17.539], [9.253, 1.132, 18.507], [8.975, 9.919, 22.579], [9.382, 4.658, 18.472], [4.51, 4.94, 16.879], [5.508, 1.217, 17.957], [3.691, 4.656, 20.65], [1.285, 9.916, 22.656], [5.101, 9.915, 21.121], [0.286, 2.257, 14.293], [2.436, 1.164, 22.23], [10.181, 2.865, 18.977], [0.972, 8.169, 20.834], [6.352, 5.843, 17.158], [6.536, 9.918, 22.642], [8.976, 6.422, 22.582], [0.786, 6.531, 11.842], [8.946, 8.166, 20.627], [4.887, 2.912, 18.912], [7.517, 7.084, 13.782], [6.214, 1.168, 20.827], [4.414, 3.578, 15.415], [7.401, 3.786, 14.003], [10.473, 10.116, 12.846], [10.017, 8.306, 11.245], [10.294, 4.443, 16.684], [7.55, 4.568, 18.029], [6.782, 3.492, 10.565], [8.271, 7.217, 11.36], [2.148, 9.19, 13.915], [9.262, 10.937, 14.898], [5.832, 0.946, 13.426], [2.571, 3.221, 17.314], [9.887, 6.456, 19.018], [2.081, 5.934, 18.285]]}, "run_times": ["melt and quench of 2 cells with the learned potential PET-MAD, 64 runs (156 atoms): 2,173 to 4,870 s each on 4 vCPUs (AMD EPYC, Intel Xeon).", "r²SCAN relaxation, 128 runs (156 atoms): 116 to 802 s each on 16 vCPUs (AMD EPYC, Intel Xeon).", "HSE06 single point, 4 runs (156 atoms): 356 to 681 s each on 16 vCPUs (AMD EPYC, Intel Xeon)."]}